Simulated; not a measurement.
{"formula": "Li2Ni3GaO8", "space_group": "C2/m", "property": "Bader charges", "method": {"name": "r²SCAN+U (U = 2.4 eV on Ni), with Bader's analysis of the density", "program": "our DFT code", "known_error": "In our tests on over 100 crystals, our DFT code's and VASP's mean charges of an element differed by 0.01 e in the median, and by about 0.3 e at most, in perchlorates, where our DFT code's match a calculation with all the electrons."}, "notes": ["Sites are numbered by element in the order of the structure's list, and are given only where an element's atoms differ by 0.05 e or more.", "A Bader charge is not an oxidation state: in a salt it's usually smaller, and in an alloy it also counts how the atoms share the space.", "Our own script averages the atoms' charges, and gives any maximum of the density on a bond between two like atoms of a non-metal or metalloid to those atoms.", "The remaining notes are on the crystal's structure and ground state.", "In our tests on oxides, the gap in r²SCAN with a U missed measured ones by 0.5 eV on average, and was about as often too wide as too narrow.", "r²SCAN+U can choose the wrong magnetic order, or give one to a crystal that really has none.", "With a U, an order of the d orbitals can distort a crystal far more than it really does."], "values": {"mean_charges_e": {"Li": 0.9, "Ni": 1.52, "Ga": 1.98, "O": -1.04}, "charges_of_unlike_sites_e": {"Ni1": 1.45, "Ni2": 1.55, "O1": -1.03, "O2": -0.98, "O3": -1.08}, "mean_basin_volumes_Å3": {"Li": 3.0, "Ni": 7.0, "Ga": 7.0, "O": 12.2}}, "structure": {"cell": {"a": 9.987, "b": 5.606, "c": 5.686, "beta": 124.41}, "sites": [["Li", "4i", 0.3875, 0, 0.1284], ["Ni", "2a", 0, 0, 0], ["Ni", "4f", 0.25, 0.25, 0.5], ["Ga", "2c", 0, 0, 0.5], ["O", "4i", 0.241, 0, 0.7111], ["O", "4i", 0.2531, 0, 0.2855], ["O", "8j", 0.0233, 0.2278, 0.2639]], "relaxed_in": "r²SCAN+U (U = 2.4 eV on Ni)", "starting_structure": "a calculated one, made by putting other elements into a structure from the Materials Project or the Crystallography Open Database and relaxing it with the learned potential PET-OMat"}, "ground_state": {"method": "r²SCAN+U", "program": "our DFT code", "energy_above_hull_meV_per_atom": 13, "magnetic_order": "ferromagnetic"}, "notes_on_the_results": {"notes": ["The remaining notes are on the crystal's structure and ground state.", "The crystal's relaxation began in space group R-3m with 14 atoms in the primitive cell, and didn't keep that symmetry."]}, "run_times": {"this_property": ["Our DFT code, r²SCAN+U single point with Bader charges (28 atoms, 160 k-points, spin-polarised): 70 s on 16 vCPUs (Intel Xeon)."]}}